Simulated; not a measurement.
{"formula": "CaLaGa3S7", "space_group": "P2_1", "property": "point defect", "of": {"defect": "F on S's site", "site": ["S", "2a", 0.1927, 0.0032, 0.1079]}, "method": {"name": "HSE06 supercell at one k-point, with the atoms held where r²SCAN left them after a search in PBEsol, and corrected for its size", "program": "VASP 6.6.1, with our DFT code for the band gap and the permittivities, and pydefect 0.10.1 for the correction"}, "notes": ["Only the nearest neighbours are listed, so longer bonds may be left out.", "The remaining notes are on the crystal's structure and ground state.", "The gap in r²SCAN is typically 20 to 30% too narrow, by our tests."], "caution": "Some of these results are doubtful; see the notes after them.", "values": {"host_band_gap_eV": 3.33, "stable_charges": [1, -1], "transition_levels": [{"charges": "+1/-1", "above_valence_band_eV": 2.23, "below_conduction_band_eV": 1.1}]}, "structure": {"cell": {"a": 6.238, "b": 9.572, "c": 9.63, "beta": 88.98}, "sites": [["Ca", "2a", 0.0386, 0, 0.4218], ["La", "2a", -0.0022, 0.2984, 0.1021], ["Ga", "2a", 0.4534, 0.4969, 0.8986], ["Ga", "2a", 0.4632, 0.7924, 0.5996], ["Ga", "2a", 0.5077, 0.1473, 0.7578], ["S", "2a", 0.184, 0.292, 0.3908], ["S", "2a", 0.1927, 0.0032, 0.1079], ["S", "2a", 0.276, 0.9823, 0.683], ["S", "2a", 0.2497, 0.5739, 0.0856], ["S", "2a", 0.2729, 0.2959, 0.8565], ["S", "2a", 0.2773, 0.7439, 0.4042], ["S", "2a", 0.2954, 0.623, 0.7284]], "relaxed_in": "r²SCAN", "starting_structure": "a calculated one from the Materials Project"}, "ground_state": {"method": "r²SCAN", "program": "our DFT code", "energy_above_hull_meV_per_atom": 13, "magnetic_order": "none"}, "notes_on_the_results": {"notes": ["Charges from +1 to −1 were calculated, in a supercell of 48 atoms whose images lie 11.4 Å apart. There, at one mean-value k-point, away from Γ, VASP relaxed twelve defect structures with PBEsol, and then, with r²SCAN, the best at each charge that the defect held. A relaxation stops, often at its first step in the second functional, once it is predicted to gain under 4 meV more in the first or 8 meV in the second, and that gain is counted. One that runs out of steps may have up to 50 meV left. The size correction (after Kumagai and Oba) uses a static permittivity of 10.6 to 15.1 by axis. Of three sites it is on the one that is lowest at a charge of +1, by 0.11 and 0.49 eV in PBEsol. Its other charges were started only there, and on another site its levels may differ. Of the seven sites that S has, only three were calculated.", "VASP then ran HSE06 on four of the defect's structures and on the perfect cell, with the atoms held. Those are the states that were stable in r²SCAN or might become so, and the hybrid hasn't tested any other charge. The valence-band top is the perfect cell's highest level, moved by r²SCAN's step from its k-point to the true top, and the gap of 3.3 eV is HSE06's by our DFT code.", "As the Fermi level rises through the gap, the defect's charge goes from +1 to −1. (+1/−1) lies 2.23 eV above the valence-band top and 1.10 eV below the conduction-band bottom. It takes more than one electron at once (negative U), and there the charge 0 lies 0.57 eV higher.", "Counting from the valence-band top, the study from r²SCAN's energies, in the same gap, has (+1/−1) at 2.13 eV.", "At a charge of +1, it has 1 Ga at 1.89 Å and 1 La at 2.52 Å, where S had 1 Ga at 2.21 Å, 2 La at 3.07 Å and 1 Ca at 3.16 Å (of which 1 Ca is now 4.80 Å away and 1 La is now 4.40 Å away), and lies 1.2 Å off the site, and one Ca atom has moved 0.7 Å away from the defect's site. At a charge of −1, it has 1 Ca at 2.29 Å and 1 La at 2.29 Å, where S had 1 Ga at 2.21 Å, 2 La at 3.07 Å and 1 Ca at 3.16 Å (of which 1 La is now 3.87 Å away and 1 Ga is now 2.90 Å away), and lies 1.2 Å off the site, and 2 S atoms have moved 0.7 Å off their sites.", "Much of the conduction-band bottom lies on La, whose 4f levels r²SCAN misplaces, so the defect's levels are less sure than usual.", "HSE06 often makes so wide a gap too narrow, by a few tenths of an eV or, in the widest, by over 2 eV, so levels may lie further from one edge or both than is given, and one just inside the true gap may be missed."], "on_the_method": {"known_error": "Twenty donors' levels were 0.13 eV from measured ones on average, but the eight deeper than 0.1 eV were 0.3 off and the worst 1.2."}}, "run_times": {"this_property": ["Our DFT code, r²SCAN single point (24 atoms, 16 k-points): 17 s on 4 vCPUs (AMD EPYC).", "Our DFT code, HSE06 single point (24 atoms, 16 k-points): 99 s on 32 vCPUs (AMD EPYC).", "Our DFT code, r²SCAN single point with band energies (24 atoms, 45 k-points, bands at 4 k-points): 13 s on 16 vCPUs (AMD EPYC).", "Our DFT code, r²SCAN DFPT Γ-point phonons, permittivity and Born charges with their ground state (24 atoms, 24 k-points, further k-points of its own for the field's response): 3.7 min on 16 vCPUs (AMD EPYC).", "pydefect, finite-size charge corrections, 18 runs: 2 to 3 s each on 4 vCPUs, summing to 38 s.", "Its runs, timed or not, include those on the perfect crystal, and the semilocal search for the defect's structures."]}}